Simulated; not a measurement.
{"formula": "BaGeIrO6", "space_group": "P312", "property": "effective masses", "method": {"name": "r²SCAN without spin–orbit coupling or phonons, as the bare bands' conductivity masses, averaged over each edge's carriers at 300 K", "program": "The DFT code and BoltzTraP2 26.3.1", "known_error": "We have no test on magnets or on bands as narrow as its holes', whose masses depend strongly on the functional, and whose real carriers often hop as small polarons."}, "notes": ["A carrier's mass is the harmonic mean over directions.", "The distance to the next band is the least at one k-point, among the states within 0.1 eV of the edge.", "The masses are averaged over magnetic domains.", "Spin–orbit coupling on its heavy atoms can change the masses markedly.", "The moments are held in their order, which a real crystal may have lost at 300 K. Another order, even of nearly the same energy, can halve or double a heavy mass.", "The remaining notes are on the crystal's structure and ground state.", "The magnetic orders were compared without spin–orbit coupling, which is strong on Ir, and can change which is lowest.", "r²SCAN can choose the wrong magnetic order, or give one to a crystal that really has none."], "caution": "Some of these results are doubtful; see the notes after them.", "structure": {"cell": {"a": 5.109, "c": 5.809}, "sites": [["Ba", "1a", 0, 0, 0], ["Ge", "1d", "1/3", "2/3", 0.5], ["Ir", "1f", "2/3", "1/3", 0.5], ["O", "6l", 0.0039, 0.3833, 0.6831]], "relaxed_in": "r²SCAN", "starting_structure": "a calculated one from the Alexandria database"}, "values": {"electron_mass_mₑ": 1.9, "electron_masses_by_direction_mₑ": {"in the ab plane": 1.6, "along c": 3.2}, "electron_density_of_states_mass_mₑ": 1.8, "effective_density_of_conduction_states_at_300_K_per_cm3": 6.3e+19, "distance_to_the_next_conduction_band_of_its_spin_eV": 0.52, "hole_mass_mₑ": 8.8, "hole_masses_by_direction_mₑ": {"in the ab plane": 6.7, "along c": 23}, "hole_density_of_states_mass_mₑ": 8.3, "effective_density_of_valence_states_at_300_K_per_cm3": 6e+20, "distance_to_the_next_valence_band_of_its_spin_eV": 0.07}, "ground_state": {"method": "r²SCAN", "program": "dft", "energy_above_hull_meV_per_atom": 22, "magnetic_order": "antiferromagnetic", "kind_of_order_is_decided_in_this_method": false}, "notes_on_the_results": {"notes": ["The gap of these bands, 0.45 eV, is well under HSE06's, 1.65, but HSE06 can overstate the gaps of such compounds, so either may be the nearer.", "The real crystal may be a metal, without these band edges.", "The magnetic cell is twice as large as the crystal's primitive cell. That folds the bands, so the next band can be the same one, brought from another wavevector.", "The remaining notes are on the crystal's structure and ground state.", "The magnetic order is undecided, since the states that were compared may fill their orbitals differently.", "Without a U, the gap in r²SCAN of a compound with moments on an open d shell can be several times too narrow."]}, "run_times": {"this_property": ["r²SCAN single point with band energies, 5 runs (18 atoms, 150 k-points, spin-polarised): from 29 s (bands at 66 k-points) to 75 s (bands at 320 k-points) on 16 vCPUs (AMD EPYC), summing to 4.6 min.", "BoltzTraP2, band interpolation and Boltzmann transport (18 atoms, 8 bands, 420 irreducible k-points): 7 s on 4 vCPUs (Intel Xeon).", "Together these used 74 vCPU-minutes."]}}